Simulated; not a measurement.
{"formula": "Sc4FeAl3", "space_group": "P4/mmm", "property": "magnetic moments under pressure", "method": {"name": "r²SCAN, from cells of slightly less and more volume with the shape and atoms relaxed, at 0 K", "program": "dft", "known_error": "In our tests of r²SCAN on three strongly magnetic metals, the net moment's fall with pressure was within 12% of the measured one in two of them, but three times too small in YFe₂, and in 29 crystals whose d ln m/d ln V was 1 or more, another meta-GGA found no magnetic order in half, and typically differed by a factor of two in the rest."}, "notes": ["The remaining notes are on the crystal's structure and ground state.", "r²SCAN puts the magnetic metals Cr, Fe and Co too low in energy beside many of their compounds, so one that has been made can seem unstable, most of all where that element is among its competing phases.", "r²SCAN can give a metal moments that are too large, or that the real one lacks, and can choose the wrong order."], "caution": "The crystal's structure or ground state is in some doubt; see the notes after the results.", "values": {"log_moment_slope_with_log_volume": 1.53, "hydrostatic_bulk_modulus_GPa": 79.8}, "structure": {"cell": {"a": 3.302, "c": 13.607}, "sites": [["Sc", "2g", 0, 0, 0.1094], ["Sc", "2g", 0, 0, 0.3695], ["Fe", "1c", 0.5, 0.5, 0], ["Al", "1d", 0.5, 0.5, 0.5], ["Al", "2h", 0.5, 0.5, 0.2387]], "relaxed_in": "r²SCAN", "starting_structure": "a calculated one from the Alexandria database"}, "ground_state": {"method": "r²SCAN", "program": "dft", "energy_above_hull_meV_per_atom": 35, "magnetic_order": "ferromagnetic", "kind_of_order_is_decided_in_this_method": false}, "notes_on_the_results": {"notes": ["With 2% less and more volume (steps of 0.02 in ln V), and the shape and atoms relaxed, in the same magnetic order, the pressure changes by +1.65 and −1.54 GPa, which is a bulk modulus of 79.8 GPa. Each 1% of volume changes a by 0.28% and c by 0.44%.", "The integral of the spin density's size, which is 0.45 μB per atom, changes by −3.23% when squeezed and by +2.91% when stretched, so d ln m/d ln V is 1.53. The net moment changes by −0.066 and +0.056 μB per formula unit.", "The remaining notes are on the crystal's structure and ground state.", "The magnetic order is undecided, since the lowest states are too close to rank with confidence."]}, "run_times": {"this_property": ["r²SCAN relaxation in a fixed cell, 7 runs (8 atoms, 576 k-points, spin-polarised): from 13 s (1 step) to 23 s (4 steps) on 16 vCPUs (AMD EPYC), summing to 1.9 min."]}}